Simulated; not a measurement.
{"formula": "YRu", "space_group": "Pm-3m", "property": "relaxed structure and formation energy", "method": {"name": "r²SCAN", "program": "dft", "known_error": "On alloys and other crystals with few anions or none in our tests, it missed measured formation enthalpies by 0.05 eV per atom and volumes by 1.5% on average. Its competing phases and elements may have used any of our builds. Put on one zero, their energies agreed within 0.13 meV per atom in nine of ten, but about one magnetic run in fifty ended in another state."}, "notes": ["A learned potential took the relaxation's first steps, and DFT finished it. No distortion of lower symmetry was looked for, except any that an order of spins or orbitals brings, so the crystal may be unstable against one.", "The hull is built from a list of measured and predicted phases of these elements, in the same method. Most of those were relaxed by a learned potential and then loosely by DFT, which in a few left the potential's cell as it was.", "In our tests the cohesive energies of 22 transition metals missed by 0.4 eV per atom on average, and a compound carries its elements' errors in proportion.", "The states at the Fermi level are averaged over about 0.1 eV.", "The formation energy is relative to hcp Y (ferromagnetic in r²SCAN, unlike the real metal; the moments lower that metal by about 40 meV per Y atom) and hcp Ru.", "Our list of phases has no other structure of this formula, so none was compared."], "values": {"formation_energy_eV_per_atom": -0.287, "energy_above_hull_meV_per_atom": 37, "cohesive_energy_eV_per_atom": 5.5, "band_gap_eV": 0.0, "states_at_fermi_level_per_eV_per_atom": 0.6, "unenhanced_sommerfeld_coefficient_mJ_per_K2_per_mol_of_atoms": 1.42, "density_g_per_cm3": 8.09, "volume_Å3_per_atom": 19.5, "magnetic_order": "none", "dimensions_of_bonding": 3, "is_polar": false, "nearest_neighbours_Å": {"Y–Ru": 2.94}, "neighbours": {"Y": "8 Ru at 2.94 Å and 6 Y at 3.39 Å", "Ru": "8 Y at 2.94 Å and 6 Ru at 3.39 Å"}, "lowest_mixture_of_other_formulas": [{"formula": "Y3Ru2", "space_group": "I4/mmm", "share_of_atoms": 0.625, "formation_energy_eV_per_atom": -0.331, "structure_is_by_analogy": true}, {"formula": "YRu2", "space_group": "P6_3/mmc", "share_of_atoms": 0.375, "formation_energy_eV_per_atom": -0.314, "structure_is_from": "the Materials Project"}], "energy_above_that_mixture_meV_per_atom": 37}, "structure": {"cell": {"a": 3.391}, "sites": [["Y", "1a", 0, 0, 0], ["Ru", "1b", 0.5, 0.5, 0.5]], "relaxed_in": "r²SCAN", "before_relaxation": {"source": "a calculated one from the Alexandria database", "space_group": "Pm-3m", "cell": {"a": 3.412}, "sites": [["Y", "1a", 0, 0, 0], ["Ru", "1b", 0.5, 0.5, 0.5]]}}, "notes_on_the_results": {"notes": ["The relaxed crystal is itself among the listed phases, one built by analogy with a form of LuRu.", "No lower state came from starting with parallel or opposed spins."]}, "run_times": {"relaxation_and_ground_state": ["The learned potential PET-MAD, first guess at the structure, which DFT may not use (2 atoms): 9 s on 4 vCPUs (Intel Xeon).", "r²SCAN single point, 10 runs: from 4 s (2 atoms, 1,458 k-points, light settings) to 13 s (4 atoms, 1,024 k-points, spin-polarised, light settings) on 4 vCPUs (Intel Xeon), summing to 70 s.", "r²SCAN relaxation, 2 runs (2 atoms): 9 s (2,916 k-points, 4 steps) and 13 s (5,488 k-points, 3 steps) on 4 vCPUs (Intel Xeon).", "r²SCAN single point with band energies (2 atoms, 1,024 k-points, bands at 190 k-points): 9 s on 4 vCPUs (Intel Xeon).", "Together these used 7.3 vCPU-minutes."]}}